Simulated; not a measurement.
{"material": "amorphous Si₉₅Ba₅ oxide", "nominal_atomic_percent": {"Ba": 1.69, "O": 66.1, "Si": 32.2}, "how_its_cells_were_made": "The learned potential PET-MAD-S 1.6 cooled 6 melts of about 100 atoms (starting temperature 4300 to 4500 K) at 96 to 99 K/ps, with its pressure corrected to DFT's, to 45% of their starting temperature, and then to 300 K in a few ps. VASP, in r²SCAN+rVV10 without spin, then relaxed each glass's atoms and volume at 0 K. Springs kept the hot anions from pairing. So fast a quench leaves more disorder than a real glass has, and the composition may really crystallise or unmix.", "cell": "Number 4 of 6. One cell's values scatter about the glass's.", "atoms_in_the_cell": {"Ba": 2, "O": 66, "Si": 32}, "structure": {"method": "A learned potential's quench, last relaxed in r²SCAN+rVV10 by our DFT code.", "cubic_cell_side_angstrom": 11.577, "positions_angstrom": {"Ba": [[7.59, 5.1, 9.58], [5.39, 6.76, 6.35]], "O": [[4.81, 7.79, 1.18], [7.62, 6.15, 6.89], [6.82, 8.92, 2.37], [2.88, 6.18, 9.45], [6.73, 3.44, 11.13], [0.85, 4.39, 6.23], [9.75, 7.44, 7.61], [4.44, 2.83, 4.03], [5.13, 5.11, 8.48], [5.49, 1.09, 11.52], [2.21, 9.54, 10.07], [7.79, 11.38, 2.89], [1.48, 0.23, 8.88], [10.15, 2.45, 2.89], [9.05, 9.29, 3.77], [2.64, 0.16, 3.43], [9.08, 6.1, 11.4], [2.9, 10.07, 7.6], [11.47, 8.23, 3.83], [0.59, 4.96, 9.79], [2.85, 4.82, 4.47], [9.6, 7.2, 2.28], [1.85, 2.43, 4.45], [6.84, 2.06, 4.64], [3.1, 5.44, 6.97], [6.63, 9.86, 4.71], [8.26, 2.13, 7.02], [10.15, 0.13, 1.72], [1.07, 7.31, 10.94], [10.69, 0.78, 7.6], [8.27, 10.39, 0.62], [5.25, 0.44, 3.29], [5.55, 9.18, 7.04], [6.14, 2.57, 2.05], [9.38, 7.03, 4.98], [4.2, 10.7, 5.3], [4.07, 9.64, 2.84], [11.47, 9.57, 11.39], [4.02, 11.41, 9.62], [0.26, 2.44, 9.28], [7.14, 6.43, 1.63], [4.51, 10.28, 0.34], [2.71, 3.65, 8.9], [8.94, 0.48, 5.49], [2.32, 8.93, 1.0], [0.12, 4.18, 1.64], [1.51, 6.8, 5.35], [0.04, 8.76, 6.38], [10.89, 4.63, 4.1], [10.61, 2.6, 5.79], [0.7, 7.11, 8.31], [1.77, 3.17, 11.32], [1.82, 0.19, 5.88], [9.09, 4.7, 2.13], [8.02, 1.42, 0.74], [6.37, 0.2, 6.46], [9.95, 5.03, 6.56], [8.99, 9.54, 9.99], [6.98, 8.31, 11.34], [2.63, 3.46, 2.17], [2.15, 9.26, 5.06], [0.76, 1.65, 1.63], [10.7, 0.09, 10.06], [11.18, 9.43, 8.79], [0.08, 0.5, 3.88], [6.51, 10.62, 10.2]], "Si": [[1.35, 8.86, 11.27], [3.91, 9.14, 1.29], [2.96, 3.38, 3.74], [2.04, 5.35, 5.77], [9.11, 6.44, 6.48], [7.49, 1.22, 5.86], [11.17, 8.16, 7.81], [5.14, 11.28, 10.8], [0.0, 0.88, 8.95], [3.56, 5.01, 8.52], [2.68, 10.41, 6.06], [1.31, 3.14, 1.27], [10.94, 4.17, 5.65], [2.66, 10.72, 9.08], [1.55, 0.85, 4.42], [10.53, 10.04, 10.13], [7.66, 9.71, 10.89], [6.59, 2.22, 0.5], [9.73, 1.49, 6.53], [5.83, 10.31, 6.03], [9.87, 7.89, 3.7], [4.06, 11.03, 3.6], [11.06, 1.17, 2.52], [6.45, 7.82, 1.24], [0.87, 8.24, 5.11], [5.72, 2.0, 3.46], [8.55, 0.12, 1.49], [1.35, 3.53, 9.8], [7.6, 9.86, 3.42], [10.43, 4.03, 2.66], [1.29, 6.4, 9.64], [8.77, 6.11, 1.35]]}}, "density": {"method": "The volume that VASP's r²SCAN+rVV10 gave after the learned potential's quench.", "known_error": "It was 4% from the measured density (root mean square) in 45 oxide glasses and dense films.", "g_per_cm3": 2.39}, "thermal_conductivity": {"method": "Calculated by the harmonic theory of Allen and Feldman, in r²SCAN+rVV10 without spin, by our plane-wave PAW DFT code. That relaxed the cell's atoms again at its volume, to 0.003 eV/Å, and found its force constants by perturbation theory, at 500 eV and Γ. They were interpolated to 4×4×4 wavevectors, with the long-ranged forces of the Born charges. A mode's diffusivity sums its couplings to the others by the heat flux, and we gave that sum's delta function a Gaussian's standard deviation of 1.5 meV, which is four spacings of the lower half of the modes. The modes have Bose–Einstein statistics, and the structure is frozen at every temperature. Anharmonicity, the long free paths of sound waves, any electrons' heat and a film's interfaces are left out.", "known_error": "It usually reads low, and it failed its check on films. For about 55 bulk oxide glasses at room temperature, it gave a median 0.8 of the measured value, and 0.65 to 1.1 for eight in ten. About a quarter of those were measured as diffusivities, which we multiplied by our own heat capacities. For 19 oxide and nitride films the median was 0.8 too, but that range was 0.5 to 1.6, and it predicted the changes between one laboratory's films no better than assuming none. In–Zn and In–Ga–Zn oxides read 0.45 to 0.75, and no oxide of Hf or Zr could be checked. Other temperatures are nearly unchecked, and the cold values can be much lower still, as Si₃N₄'s was at 100 K.", "at_300_k_w_per_m_k": 0.754, "along_x_y_and_z_at_300_k_w_per_m_k": [0.872, 0.718, 0.672], "by_temperature_w_per_m_k": {"100 K": 0.37, "150 K": 0.515, "200 K": 0.618, "250 K": 0.695, "300 K": 0.754, "400 K": 0.837, "500 K": 0.891, "600 K": 0.927}}, "dielectric_response": {"method": "Perturbation theory in r²SCAN+rVV10 by our DFT code, on a shifted 2×2×2 mesh, with the ions' part from the harmonic modes at Γ. One soft mode can dominate that part in a cell.", "known_error": "These weren't themselves checked against measurements. In 356 oxide cells both constants were a median 2% above those of a method in VASP, whose static constant erred by about 25% against measured oxides. That one was 1.6 to 1.8 times too high for five of nine films with much La or Zr, and only 0.4 to 0.6 of the four highest measured constants, those of Nb₂O₅, SrTa₂O₆, LaLuO₃ and a bismuth borate.", "electronic_dielectric_constant": 2.18, "static_dielectric_constant": 4.26, "mean_born_charges_e": {"Ba": 2.55, "O": -1.61, "Si": 3.16}}, "run_times": ["r²SCAN+rVV10 relaxation, perturbation theory with a field and Allen–Feldman sums in our DFT code (100 atoms): 495 s on 16 vCPUs (AMD EPYC)."]}